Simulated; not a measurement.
{"series": "A molecule parts over two of the surface's atoms (the etchant: HX; the proton's relay: none; the surface: bare tetragonal SrTiO₃(001), TiO₂-ended; the earlier steps: 1 × HX on one Ti; the atoms to which its halves are drawn: Ti and O)", "what_changes": "the halogen X", "about": "These values are gathered from the members' own records, and the series may have further members that aren't given here. A pair of members is compared in the methods that have both. The methods disagree on it if two put it in opposite orders, each by more than any stated margin, and it's otherwise too close to tell if one is within that margin. Signs are counted likewise. A percentage is null where the mean size is within the margin. Agreement between methods doesn't show that they're right.", "quantities": [{"quantity": "the adsorption energy, in eV", "methods_and_checks": ["Plane-wave PAW DFT on slabs in the DFT code, with no zero-point terms. A learned potential proposed the structures, r²SCAN+rVV10 converged them, and any other method is a single point on those. This sort of step hasn't been checked against measurements. Where 17 saddles from the same search were set against experiments, mostly for small molecules on silicon and metals, r²SCAN+rVV10's energy from the gas was off by 0.38 eV on average (70% of their mean size), and too low in 16. RPBE has no dispersion term, so can put a state that dispersion binds, as it does a large adsorbed molecule, far too high. The methods' agreement is therefore also counted without it."], "members": [{"member": "F", "note": "Its own record lists a doubt. Its path also pulls a cation from its site.", "r²SCAN+rVV10": -1.03, "HSE06-D3(BJ)": -0.94, "rev-vdW-DF2": -0.88, "RPBE": -0.4, "ωB97M-V": -0.95}, {"member": "Cl", "note": "Its own record lists a doubt. Its path starts after some of the surface's atoms have changed their bonds, whose barrier wasn't calculated.", "r²SCAN+rVV10": -0.91, "HSE06-D3(BJ)": -0.93, "rev-vdW-DF2": -0.81, "RPBE": -0.31, "ωB97M-V": -0.76}, {"member": "Br", "note": "Its own record lists a doubt.", "r²SCAN+rVV10": -0.98, "HSE06-D3(BJ)": -1.05, "rev-vdW-DF2": -0.86, "RPBE": -0.35, "ωB97M-V": -0.78}], "agreement": {"margin": 0.03, "all methods but RPBE": {"on_each_member's_sign": {"agree": 3, "disagree": 0}, "on_each_pair's_order": {"agree": 0, "disagree": 1, "too_close_to_tell": 2}}, "all methods": {"on_each_member's_sign": {"agree": 3, "disagree": 0}, "on_each_pair's_order": {"agree": 0, "disagree": 1, "too_close_to_tell": 2}}, "HSE06-D3(BJ) against r²SCAN+rVV10": {"on_each_member's_sign": {"agree": 3, "disagree": 0}, "on_each_pair's_order": {"agree": 1, "disagree": 1, "too_close_to_tell": 1}, "mean_difference": 0.0, "mean_absolute_difference_as_percent_of_the_mean_size": 6.2, "mean_absolute_difference_in_changes_between_members_as_percent_of_their_mean_size": 133.3}, "rev-vdW-DF2 against r²SCAN+rVV10": {"on_each_member's_sign": {"agree": 3, "disagree": 0}, "on_each_pair's_order": {"agree": 2, "disagree": 0, "too_close_to_tell": 1}, "mean_difference": 0.123, "mean_absolute_difference_as_percent_of_the_mean_size": 12.7, "mean_absolute_difference_in_changes_between_members_as_percent_of_their_mean_size": 41.7}, "ωB97M-V against r²SCAN+rVV10": {"on_each_member's_sign": {"agree": 3, "disagree": 0}, "on_each_pair's_order": {"agree": 2, "disagree": 0, "too_close_to_tell": 1}, "mean_difference": 0.143, "mean_absolute_difference_as_percent_of_the_mean_size": 14.7, "mean_absolute_difference_in_changes_between_members_as_percent_of_their_mean_size": 100.0}, "RPBE against r²SCAN+rVV10": {"on_each_member's_sign": {"agree": 3, "disagree": 0}, "on_each_pair's_order": {"agree": 3, "disagree": 0}, "mean_difference": 0.62, "mean_absolute_difference_as_percent_of_the_mean_size": 63.7, "mean_absolute_difference_in_changes_between_members_as_percent_of_their_mean_size": 25.0}}}]}